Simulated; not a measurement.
{"formula": "Sr3Lu4O9", "space_group": "R32", "property": "quasiparticle band gap", "method": {"name": "G₀W₀ from r²SCAN with the DFT code's correction for the incomplete basis and the self-energy's off-diagonal terms, without phonons or spin–orbit coupling, but for the values that name the coupling", "program": "The DFT code, with the basis correction and the off-diagonal terms from", "known_error": "In our tests on 3 compounds of Lu, G₀W₀ from r²SCAN with the basis correction and the self-energy's diagonal alone was 0.5 eV (8%) wider than the one measured band gap, of 5.79 eV. It lay from 0 to 0.12 eV below the 2 measured optical gaps, which excitons can lower, and differed from them by 4% in the median. Spin–orbit coupling was included in 2 of those tests. This record also has the off-diagonal terms, which usually narrow the gaps of Lu's oxides. With them and with spin–orbit coupling, in one compound of Lu, G₀W₀ from r²SCAN was 0.1 eV (1%) wider than the one measured band gap, of 5.79 eV."}, "notes": ["For the gap with spin–orbit coupling, each band edge is moved as the coupling moves it in r²SCAN.", "r²SCAN puts lutetium's filled 4f level too high, so the change that the coupling makes there may be far too large.", "Excitons absorb light below this gap: by some tens of meV in a covalent semiconductor, by up to several tenths of an eV in an oxide, and by 1 to 4 eV where molecular ions or separate groups, such as NO₂⁻ or VO₄³⁻, hold them."], "caution": "The crystal's structure or ground state is in some doubt; see the notes after the results.", "values": {"band_gap_eV": 5.34, "gap_type": "direct", "valence_top_at": "Γ", "conduction_bottom_at": "Γ", "least_direct_gap_eV": 5.34, "numerical_error_eV": 0.25, "quasiparticle_weight_at_valence_top": 0.77, "quasiparticle_weight_at_conduction_bottom": 0.84, "gap_between_the_same_states_in_r²SCAN_eV": 3.52, "gap_between_the_same_states_with_bare_exchange_eV": 14.5, "band_gap_with_spin_orbit_eV": 5.16, "gap_type_with_spin_orbit": "direct, or nearly so", "least_direct_gap_with_spin_orbit_eV": 5.16}, "structure": {"cell": {"a": 5.865, "c": 24.673}, "sites": [["Sr", "3a", 0, 0, 0], ["Sr", "6c", 0, 0, 0.4133], ["Lu", "6c", 0, 0, 0.1558], ["Lu", "6c", 0, 0, 0.2816], ["O", "9d", 0.5832, 0, 0], ["O", "18f", 0.0135, 0.4187, 0.4435]], "relaxed_in": "r²SCAN", "starting_structure": "a calculated one from the Open Quantum Materials Database"}, "ground_state": {"method": "r²SCAN", "program": "dft", "energy_above_hull_meV_per_atom": 68, "band_gap_eV": 3.52, "magnetic_order": "none"}, "notes_on_the_results": {"notes": ["On 32 k-points, with the screening and the empty bands cut off at 100 eV, G₀W₀'s gap is an unconverged 5.11 eV between the two states that form the edges with the basis correction, but before the bands mix. Extrapolating the mesh, from 16 and 32 points, changes that by 0.00 eV. The DFT code's own correction for the incomplete basis, taken from two further runs on that finer mesh, one without it and one with it and with the program's own choice of bands and screening cutoff, changes it by +0.62 eV. The self-energy's off-diagonal terms, which let the bands mix, are from one more run on that mesh, and change the gap by −0.39 eV. The numerical error is about ±0.25 eV, mostly from the basis. The basis's share of that error isn't measured for this crystal, but is taken as 40% of the correction, and at least 0.25 eV. That of the mixing isn't estimated, and is left out.", "Where r²SCAN mixes Lu's filled 4f levels into the valence top, the off-diagonal terms can undo part of that and raise the top, though no second code has checked by how much.", "The weights Z, the gaps between the same states and any remark on the bands' order are for the states before they mix.", "The compact f levels of Lu converge very slowly with the basis in GW, so where they form a band edge, the gap rests on the DFT code's correction for that basis, and may be off by a few tenths of an eV. Its accuracy isn't established for Lu, where the error may be larger.", "The quasiparticle equation is linearised, but for the off-diagonal terms' effect, which is the difference between its roots with and without them. The weights Z are from the runs without the basis correction.", "The DFT code gives the quasiparticle levels and their correction for the basis, and our own scripts extrapolate them in k-points and interpolate them onto a denser mesh of k-points.", "The remaining notes are on the crystal's structure and ground state.", "Another structure of this formula, one built by analogy with a form of Ba₃Lu₄O₉, in space group R3, lies 15 meV per atom below the crystal."]}, "run_times": {"this_property": ["G₀W₀@r²SCAN quasiparticle energies with their ground state (16 atoms, 16 k-points, 648 bands, 100 eV screening cutoff): 70 s on 4 vCPUs (Intel Xeon).", "G₀W₀@r²SCAN quasiparticle energies with their ground state (16 atoms, 32 k-points, 648 bands, 100 eV screening cutoff): 43 s on 16 vCPUs (AMD EPYC).", "r²SCAN single point with band energies (16 atoms, 49 k-points, bands at 4 k-points): 19 s on 4 vCPUs (Intel Xeon Platinum 8488C).", "G₀W₀@r²SCAN quasiparticle energies without the basis correction, with their ground state (16 atoms, 32 k-points, 648 bands, 100 eV screening cutoff): 2.4 min on 4 vCPUs (Intel Xeon).", "G₀W₀@r²SCAN quasiparticle energies with the basis correction, with their ground state (16 atoms, 32 k-points, 463 bands, 100 eV screening cutoff): 2.7 min on 4 vCPUs (Intel Xeon).", "G₀W₀@r²SCAN quasiparticle energies with the basis correction and off-diagonal terms, with their ground state (16 atoms, 32 k-points, 463 bands, 100 eV screening cutoff): 5.8 min on 4 vCPUs (Intel Xeon).", "r²SCAN+SOC single point with band energies (16 atoms, 49 k-points, with a search for the band edges over many further k-points): 27 s on 16 vCPUs (Intel Xeon).", "Together these used 68 vCPU-minutes."]}}